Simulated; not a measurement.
{"formula": "BiCu6O8", "space_group": "Fm-3m", "property": "altermagnetism and spin splitting", "method": {"name": "r²SCAN+U (U = 3 eV on Cu)", "program": "dft", "known_error": "Its classing of a given order agreed with a second analysis for all 137 antiferromagnets in our tests, so it is as sure as the calculated order and structure."}, "notes": ["These values belong to the calculated collinear order, which may well not be the real one, and another order would have others.", "The values leave out spin–orbit coupling.", "The remaining notes are on the crystal's structure and ground state.", "r²SCAN+U can choose the wrong magnetic order, or give one to a crystal that really has none."], "caution": "The crystal's structure or ground state is in some doubt; see the notes after the results.", "values": {"is_altermagnet": false, "largest_spin_moment_within_a_sphere_μB": 0.64, "best_other_order_less_best_altermagnet_meV_per_magnetic_atom": -6.0}, "structure": {"cell": {"a": 9.328}, "sites": [["Bi", "4a", 0, 0, 0], ["Cu", "24d", 0, 0.25, 0.25], ["O", "32f", 0.144, 0.144, 0.144]], "relaxed_in": "r²SCAN+U (U = 3 eV on Cu)", "starting_structure": "a calculated one, made by putting other elements into a structure from the Materials Project or the Crystallography Open Database and relaxing it with the learned potential PET-OMat"}, "ground_state": {"method": "r²SCAN+U", "program": "dft", "energy_above_hull_meV_per_atom": 64, "magnetic_order": "antiferromagnetic"}, "notes_on_the_results": {"notes": ["In the calculated order, spins are opposed in 2/3 of the Cu–Cu pairs at 3.30 Å and in 1/3 at 4.66 Å. The real crystal's pattern can be another.", "It isn't an altermagnet, since a translation takes one spin's atoms to the other's, which makes the two spins' bands the same at every k-point. Of the orders that were searched, the best altermagnet lies 6 meV per Cu higher. That compares the best order of each sort on the structure and k-points of the search's rougher runs, and so leaves out what each gains by relaxing.", "The remaining notes are on the crystal's structure and ground state.", "In its magnetic order, a distortion strains the crystal by up to 0.3% and shifts atoms by up to 0.02 Å, which is averaged out in the structure that is given.", "The crystal comes out as a metal with its U, which suits insulators: a U favours moments, and an order of charges or orbitals that would open a gap can be missed."]}}